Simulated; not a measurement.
{"formula": "GeAs2Te4", "space_group": "Pnma", "property": "spin–orbit splittings at the band edges", "method": {"name": "r²SCAN with spin–orbit coupling", "program": "dft", "known_error": "In our tests on 11 semiconductors with no atom heavier than tellurium, r²SCAN's split-off energies were typically 5% under the measured ones (in Carrier and Wei, arXiv:cond-mat/0403409), while its gaps are usually too narrow, and its spin splittings have had only one test against measurement (Sakano et al., arXiv:1205.3005)."}, "notes": ["The bands, and so the gap, were made self-consistent with spin–orbit coupling, with no atom moved.", "The crystal has an inversion, which with time reversal keeps every level twofold, so no band's spins are split.", "Coordinates of k are in the reciprocal axes of the conventional cell.", "The remaining notes are on the crystal's structure and ground state.", "Without spin–orbit coupling, a narrow gap in r²SCAN+rVV10 of a compound of Sb, Te, Hg or Tl can be too wide as well as too narrow."], "values": {"r²SCAN_gap_without_the_coupling_eV": 0.67, "r²SCAN_gap_with_the_coupling_eV": 0.58, "valence_top_at": "near k = (0, 0.14, 0)", "conduction_bottom_at": "near k = (0, 0.02, 0.5)", "valence_spin_splitting_meV": 0, "valence_spin_splitting_coefficient_α_eV_Å": 0, "conduction_spin_splitting_meV": 0, "conduction_spin_splitting_coefficient_α_eV_Å": 0}, "structure": {"cell": {"a": 14.065, "b": 4.063, "c": 14.317}, "sites": [["Ge", "4c", 0.0985, 0.25, 0.0616], ["As", "4c", 0.3024, 0.25, 0.3261], ["As", "4c", 0.4027, 0.25, 0.9403], ["Te", "4c", 0.0323, 0.25, 0.8829], ["Te", "4c", 0.2404, 0.25, 0.4999], ["Te", "4c", 0.3071, 0.25, 0.7566], ["Te", "4c", 0.4742, 0.25, 0.1225]], "relaxed_in": "r²SCAN+rVV10", "starting_structure": "a calculated one from the Alexandria database"}, "ground_state": {"method": "r²SCAN+rVV10", "program": "dft", "energy_above_hull_meV_per_atom": 29, "magnetic_order": "none"}, "notes_on_the_results": {"notes": ["Without the coupling, neither edge is a threefold level that lies clear of the other bands, so no split-off energy is given.", "The remaining notes are on the crystal's structure and ground state.", "Another structure of this formula, one from the Materials Project in space group R-3m, whose strongest bonds, judged by their lengths, form layers, lies 6 meV per atom below the crystal."]}, "run_times": {"this_property": ["r²SCAN single point (28 atoms, 12 k-points): 22 s on 4 vCPUs (AMD EPYC).", "r²SCAN single point (28 atoms, 48 k-points): 16 s on 16 vCPUs (AMD EPYC).", "r²SCAN single point with band energies, 6 runs (28 atoms, 32 k-points): from 15 s (bands at 8 k-points) to 44 s (bands at 69 k-points) on 16 vCPUs, summing to 3.1 min.", "r²SCAN+SOC single point with band energies (28 atoms, 24 k-points, with a search for the band edges over many further k-points): 68 s on 16 vCPUs (AMD EPYC).", "Together these used 73 vCPU-minutes."]}}